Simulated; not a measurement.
{"formula": "La2Ni2Al", "space_group": "C2/c", "property": "surface energy and work function", "of": {"face": "(1 0 0)", "termination": "La, with Ni at 0.15 Å beneath it as cut"}, "method": {"name": "r²SCAN on a slab", "program": "dft", "known_error": "In our r²SCAN tests, work functions were 0.2 eV too low on average and up to 0.7 (37 faces of 16 crystals), and five elements' mean surface energies within 21% of measurement; compounds' are untested."}, "notes": ["The slab has no spin, so any moment that Ni would take up at the face is left out.", "The surface stress is rough: in our test on one face of a metal, it went from 0.8 to 1.9 N/m with the mesh and the thickness.", "The cut breaks 17.8 La–Ni (3.05 to 3.15 Å), 13.4 La–La (3.58 to 3.61 Å), 8.9 La–Al (3.28 Å) and 4.5 Ni–Ni (2.64 Å) bonds per nm², for the two new faces together.", "The slab is bare and stoichiometric. A learned potential (PET-OMat) chose its cut and starting positions, from which r²SCAN relaxed it. A reconstruction may have been missed, and no other thickness was tried."], "values": {"surface_energy_J_per_m2": 0.86, "work_function_eV": 2.33, "tensile_surface_stress_averaged_over_directions_N_per_m": 1.3, "outer_atoms_move_out_from_slab_middle_A": {"La": 0.18}}, "structure": {"cell": {"a": 9.613, "b": 5.607, "c": 7.998, "beta": 104.87}, "sites": [["La", "8f", 0.1469, 0.1539, 0.1475], ["Ni", "8f", 0.1312, 0.3668, 0.5027], ["Al", "4e", 0, 0.636, 0.25]], "relaxed_in": "r²SCAN", "starting_structure": "a calculated one from the Alexandria database", "slab": {"atoms": 30, "thickness_A": 13.9, "surface_cell": {"a": 5.61, "b": 8.0, "gamma": 90.0}}}, "ground_state": {"method": "r²SCAN", "program": "dft", "energy_above_hull_meV_per_atom": 15, "magnetic_order": "none"}, "run_times": {"this_property": ["The learned potential PET-OMat, first guess at the structure, which DFT may not use (10 atoms): 10 s on 4 vCPUs (AMD EPYC).", "The learned potential PET-OMat, screening and relaxations of candidate slabs, 3 runs (at most 112 atoms): from 38 s (1 face) to 3.8 min (15 faces) on 16 vCPUs (Intel Xeon), summing to 5.3 min.", "r²SCAN relaxation in a fixed cell, 6 runs (cell with vacuum): from 35 s (30 atoms, 35 k-points, 5 steps) to 4.3 min (40 atoms, 28 k-points, 6 steps) on 16 vCPUs, summing to 10 min.", "r²SCAN single point, 11 runs: from 16 s (10 atoms, 900 k-points) to 3.1 min (20 atoms, 540 k-points) on 16 vCPUs, summing to 14 min.", "Together these used 7.9 vCPU-hours.", "These runs were for 6 cuts of its faces together."]}}